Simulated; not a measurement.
{"material": "MgAl₂Se₄ on SnS", "family": "stacked monolayers of unlike semiconductors", "design": {"first": "SnS", "second": "MgAl2Se4"}, "what": "The band offsets of one monolayer on another. The barrier for an electron is the second sheet's conduction edge less the first's, and for a hole the first's valence edge less the second's. Where a sheet's two faces are of different elements, the one named last faces the other sheet. A polar sheet's free structure may be given either way up. No sheet's stability was tested. Structures are Cartesian, in Å.", "method": "The programs are VASP 6.6.1 (our patched build r9) and our DFT code, both without spin polarisation. Each free sheet is relaxed in r²SCAN+rVV10 in VASP, within its structure type, after a rough relaxation in PBEsol. Its band edges against the vacuum are from HSE06 in VASP, plus a shift by spin–orbit coupling. Its r²SCAN edges, which are given for comparison, are also VASP's, without the coupling. For SnS, the spin–orbit shift is from r²SCAN in VASP. For MgAl₂Se₄, the spin–orbit shift is from r²SCAN in VASP. A slightly strained common cell gives the spacing, the binding and the dipole that joining makes, which is added to the offsets. The stack is relaxed in r²SCAN+rVV10 in VASP, with no dipole correction, and then in our DFT code, with a dipole correction, to forces of 0.03 eV/Å. Its binding and dipole are from single points in r²SCAN+rVV10 in our DFT code, with a dipole correction and without spin–orbit coupling. The common cell stands for a twisted or incommensurate stack, on which the spacing and binding depend. The sheets' mixing of states and screening of each other are left out, as are excitons, and an alloy is one ordered cell. The check against measurements used only VASP, with spin–orbit shifts from r²SCAN, so the steps in our DFT code are untested against measurement.", "check_against_measurements": {"summary": "No barrier for electrons was scored against a measurement in this family. Five between dichalcogenides of Mo, W or Pt were missed by 0.07 eV on average (Baranowski 2017, Li 2021, Catanzaro 2023, Zhao 2024, Zhang 2025). The one that was found for another sheet, from MoS₂ into BN, is converted from two measurements for holes that disagree (Xing 2020, Huberich 2026), and the calculation is 1.3 eV under their mean. The barrier for holes failed its check, mostly through doubtful measurements that it missed by up to 2.8 eV, as from WSe₂ into SnS₂ (Zribi 2019). It was 0.4 to 0.5 eV too small into BN from three dichalcogenides (Ulstrup 2019, Sushko 2020, Magorrian 2022), and 0.4 too large from MoSe₂ into PbI₂ (Xiao 2020). From WS₂ into GaS it is 0.97 eV, against 0.58 for stoichiometric GaS and 0.92 for a sulphur-poor film (Lu 2021). The least change below is a guess from those misses. No binding energy was checked.", "properties": {"barrier for electrons": {"bar": "unchecked", "least_change_taken_as_resolved": "0.6 eV"}}, "failed": {"barrier for holes": "an error in a change of 1.12 eV, against a bar of 0.35 and 1.07 for predicting no change, mostly through three doubtful measurements among nine"}}, "caution": "Some of these results are doubtful; see the notes after them.", "first": {"name": "SnS", "formula": "SnS", "structure_type": "puckered, like black phosphorus", "edges_against_the_facing_vacuum_eV": {"r2SCAN": {"valence": -4.925, "conduction": -3.03}, "HSE06": {"valence": -5.128, "conduction": -2.912}, "HSE06_with_spin_orbit_shift": {"valence": -5.123, "conduction": -2.997}}, "edges_in_this_cell's_zone": ["0.56 Å⁻¹ from Γ", "0.66 Å⁻¹ from Γ"], "gap_eV": 2.126, "least_direct_gap_eV": 2.324, "vacuum_rise_from_far_to_facing_side_eV": -0.0, "before_relaxing": {"symbols": ["Sn", "S", "Sn", "S"], "cell": [[4.026, 0.0, 0.0], [0.0, 4.4408, 0.0], [0.0, 0.0, 16.5864]], "positions": [[0.0, 0.177632, 9.5864], [2.013, 2.042768, 9.5864], [2.013, 2.398032, 7.0], [0.0, -0.177632, 7.0]]}, "relaxed": {"symbols": ["Sn", "S", "Sn", "S"], "cell": [[3.966142, 0.0, 0.0], [0.0, 4.347258, 0.0], [0.0, 0.0, 16.953471]], "positions": [[0.0, 0.215361, 9.953471], [1.983071, 1.958268, 9.53263], [1.983071, 2.38899, 7.0], [0.0, 4.131897, 7.420841]]}}, "second": {"name": "MgAl2Se4", "formula": "MgAl2Se4", "structure_type": "octahedra between two planes of tetrahedra", "edges_against_the_facing_vacuum_eV": {"r2SCAN": {"valence": -5.153, "conduction": -3.225}, "HSE06": {"valence": -5.462, "conduction": -3.23}, "HSE06_with_spin_orbit_shift": {"valence": -5.329, "conduction": -3.228}}, "edges_in_this_cell's_zone": ["Γ", "Γ"], "gap_eV": 2.101, "least_direct_gap_eV": 2.101, "vacuum_rise_from_far_to_facing_side_eV": 0.0, "before_relaxing": {"symbols": ["Mg", "Se", "Se", "Al", "Al", "Se", "Se"], "cell": [[3.92225, 0.0, 0.0], [-1.961125, 3.396768, 0.0], [0.0, 0.0, 23.64387]], "positions": [[0.0, 0.0, 11.821935], [1.961125, 1.132256, 13.259772], [-0.0, 2.264512, 10.384098], [1.961125, 1.132256, 15.570261], [-0.0, 2.264512, 8.073609], [0.0, 0.0, 16.64387], [0.0, 0.0, 7.0]]}, "relaxed": {"symbols": ["Mg", "Se", "Se", "Al", "Al", "Se", "Se"], "cell": [[3.870182, 0.0, 0.0], [-1.935091, 3.351676, 0.0], [0.0, 0.0, 23.573022]], "positions": [[0.0, 0.0, 11.786511], [1.935091, 1.117225, 13.23052], [0.0, 2.234451, 10.342501], [1.935091, 1.117225, 15.516418], [0.0, 2.234451, 8.056604], [0.0, 0.0, 16.573022], [0.0, 0.0, 7.0]]}}, "alignment": "type II, with electrons in MgAl₂Se₄ and holes in SnS, 1.75 eV apart", "barriers_from_first_into_second_eV": {"electron": -0.373, "hole": 0.348}, "stack": {"principal_strains": [[0.0141, -0.012], [0.0125, -0.0135]], "spacing_A": 3.443, "rigid_binding_meV_per_A2": 14.54, "rise_of_second_sheet_by_the_dipole_eV": -0.143, "before_relaxing": {"symbols": ["Sn", "S", "Sn", "S", "Sn", "S", "Sn", "S", "Sn", "S", "Sn", "S", "Sn", "S", "Sn", "S", "Sn", "S", "Sn", "S", "Sn", "S", "Sn", "S", "Mg", "Se", "Se", "Al", "Al", "Se", "Se", "Mg", "Se", "Se", "Al", "Al", "Se", "Se", "Mg", "Se", "Se", "Al", "Al", "Se", "Se", "Mg", "Se", "Se", "Al", "Al", "Se", "Se", "Mg", "Se", "Se", "Al", "Al", "Se", "Se", "Mg", "Se", "Se", "Al", "Al", "Se", "Se", "Mg", "Se", "Se", "Al", "Al", "Se", "Se", "Mg", "Se", "Se", "Al", "Al", "Se", "Se"], "cell": [[7.836912, 0.0, 0.0], [3.918456, 13.225498, 0.0], [0.0, 0.0, 30.342493]], "positions": [[7.836912, 8.598604, 9.953471], [5.877684, 6.831144, 9.53263], [5.877684, 6.394354, 7.0], [7.836912, 4.626894, 7.420841], [7.836912, 4.190104, 9.953471], [5.877684, 2.422644, 9.53263], [5.877684, 1.985855, 7.0], [7.836912, 0.218395, 7.420841], [3.918456, 8.598604, 9.953471], [9.79614, 6.831144, 9.53263], [1.959228, 6.394354, 7.0], [3.918456, 4.626894, 7.420841], [3.918456, 4.190104, 9.953471], [1.959228, 2.422644, 9.53263], [1.959228, 1.985855, 7.0], [3.918456, 0.218395, 7.420841], [7.836912, 13.007103, 9.953471], [5.877684, 11.239643, 9.53263], [5.877684, 10.802853, 7.0], [7.836912, 9.035393, 7.420841], [3.918456, 13.007103, 9.953471], [9.79614, 11.239643, 9.53263], [9.79614, 10.802853, 7.0], [3.918456, 9.035393, 7.420841], [10.10614, 10.089123, 18.555982], [8.146912, 11.191248, 17.111973], [8.146911, 8.986998, 19.999992], [8.146912, 11.191248, 14.826075], [8.146911, 8.986998, 22.285889], [10.10614, 10.089123, 13.769471], [10.10614, 10.089123, 23.342493], [8.146912, 6.782749, 18.555982], [6.187684, 7.884874, 17.111973], [6.187683, 5.680624, 19.999992], [6.187684, 7.884874, 14.826075], [6.187683, 5.680624, 22.285889], [8.146912, 6.782749, 13.769471], [8.146912, 6.782749, 23.342493], [6.187684, 3.476374, 18.555982], [4.228456, 4.578499, 17.111973], [4.228456, 2.374249, 19.999992], [4.228456, 4.578499, 14.826075], [4.228456, 2.374249, 22.285889], [6.187684, 3.476374, 13.769471], [6.187684, 3.476374, 23.342493], [4.228456, 0.17, 18.555982], [2.269228, 1.272125, 17.111973], [6.187684, 12.293373, 19.999992], [2.269228, 1.272125, 14.826075], [6.187684, 12.293373, 22.285889], [4.228456, 0.17, 13.769471], [4.228456, 0.17, 23.342493], [6.187684, 10.089123, 18.555982], [4.228456, 11.191248, 17.111973], [4.228456, 8.986998, 19.999992], [4.228456, 11.191248, 14.826075], [4.228456, 8.986998, 22.285889], [6.187684, 10.089123, 13.769471], [6.187684, 10.089123, 23.342493], [4.228456, 6.782749, 18.555982], [10.10614, 7.884874, 17.111973], [2.269228, 5.680624, 19.999992], [10.10614, 7.884874, 14.826075], [2.269228, 5.680624, 22.285889], [4.228456, 6.782749, 13.769471], [4.228456, 6.782749, 23.342493], [2.269228, 3.476374, 18.555982], [8.146912, 4.578499, 17.111973], [8.146911, 2.374249, 19.999992], [8.146912, 4.578499, 14.826075], [8.146911, 2.374249, 22.285889], [2.269228, 3.476374, 13.769471], [2.269228, 3.476374, 23.342493], [0.31, 0.17, 18.555982], [6.187684, 1.272125, 17.111973], [10.106139, 12.293373, 19.999992], [6.187684, 1.272125, 14.826075], [10.106139, 12.293373, 22.285889], [0.31, 0.17, 13.769471], [0.31, 0.17, 23.342493]]}, "relaxed": {"symbols": ["Sn", "S", "Sn", "S", "Sn", "S", "Sn", "S", "Sn", "S", "Sn", "S", "Sn", "S", "Sn", "S", "Sn", "S", "Sn", "S", "Sn", "S", "Sn", "S", "Mg", "Se", "Se", "Al", "Al", "Se", "Se", "Mg", "Se", "Se", "Al", "Al", "Se", "Se", "Mg", "Se", "Se", "Al", "Al", "Se", "Se", "Mg", "Se", "Se", "Al", "Al", "Se", "Se", "Mg", "Se", "Se", "Al", "Al", "Se", "Se", "Mg", "Se", "Se", "Al", "Al", "Se", "Se", "Mg", "Se", "Se", "Al", "Al", "Se", "Se", "Mg", "Se", "Se", "Al", "Al", "Se", "Se"], "cell": [[7.836912, 0.0, 0.0], [3.918456, 13.225498, 0.0], [0.0, 0.0, 30.028349]], "positions": [[8.044421, 8.701979, 10.071063], [6.08542, 6.933855, 9.717897], [6.085595, 6.498437, 7.167325], [8.044461, 4.74107, 7.536965], [8.044156, 4.225526, 10.04415], [6.085154, 2.481008, 9.59], [6.084294, 2.1031, 7.022369], [8.04387, 0.327357, 7.310258], [4.125959, 8.701969, 10.071055], [10.003879, 6.933857, 9.717894], [2.16713, 6.498441, 7.167317], [4.126009, 4.741066, 7.536964], [4.125703, 4.225531, 10.044159], [2.166711, 2.481005, 9.589989], [2.16594, 2.103121, 7.022385], [4.125411, 0.32729, 7.310279], [8.042733, 13.122436, 9.851534], [6.08389, 11.335323, 9.563505], [6.084095, 10.819585, 7.054252], [8.043682, 9.085309, 7.514086], [4.124269, 13.122446, 9.851501], [10.002339, 11.335326, 9.563503], [10.002565, 10.819592, 7.054241], [4.125226, 9.085317, 7.514085], [10.016847, 10.046696, 18.207379], [8.057785, 11.132089, 16.781237], [8.057872, 8.967546, 19.641484], [8.058024, 11.181972, 14.496319], [8.058323, 8.905811, 21.927103], [10.017121, 10.116194, 13.412514], [10.017526, 9.991124, 22.98802], [8.058899, 6.746706, 18.192367], [6.099298, 7.825657, 16.749982], [6.099402, 5.673781, 19.639965], [6.098761, 7.891175, 14.462163], [6.098942, 5.601393, 21.925899], [8.057744, 6.801133, 13.400527], [8.058237, 6.687929, 22.983981], [6.098489, 3.447105, 18.216846], [4.139403, 4.517885, 16.762545], [4.139493, 2.365802, 19.658461], [4.138925, 4.588266, 14.476072], [4.139891, 2.298519, 21.942144], [6.098252, 3.487515, 13.431142], [6.099057, 3.388475, 22.996111], [4.14058, 0.133114, 18.229845], [2.181178, 1.217101, 16.803527], [6.09948, 12.27209, 19.65693], [2.180779, 1.285486, 14.52233], [6.098977, 12.214709, 21.941412], [4.140302, 0.193686, 13.483939], [4.13977, 0.077772, 22.998078], [6.098391, 10.046696, 18.207379], [4.139329, 11.132089, 16.781238], [4.139416, 8.967546, 19.641484], [4.139568, 11.181973, 14.496319], [4.139867, 8.905811, 21.927103], [6.098665, 10.116194, 13.412514], [6.09907, 9.991123, 22.98802], [4.140443, 6.746706, 18.192367], [10.017754, 7.825657, 16.749982], [2.180946, 5.673781, 19.639965], [10.017216, 7.891175, 14.462163], [2.180486, 5.601393, 21.925899], [4.139288, 6.801133, 13.400527], [4.139781, 6.687929, 22.983981], [2.180033, 3.447106, 18.216847], [8.057859, 4.517885, 16.762545], [8.057949, 2.365802, 19.658461], [8.057381, 4.588266, 14.476072], [8.058347, 2.29852, 21.942144], [2.179797, 3.487515, 13.431142], [2.180601, 3.388475, 22.99611], [0.222124, 0.133114, 18.229844], [6.099633, 1.217101, 16.803526], [10.017936, 12.27209, 19.65693], [6.099236, 1.285486, 14.52233], [10.017433, 12.214709, 21.941412], [0.221847, 0.193686, 13.483941], [0.221313, 0.077772, 22.998078]]}}, "notes_on_the_results": {"warnings": ["One barrier is too near zero for this method to settle the type of alignment."]}, "run_times": ["relaxation in r²SCAN+rVV10, in our DFT code (80 atoms): 144 s on 16 vCPUs (Intel Xeon).", "single point in r²SCAN+rVV10, in our DFT code, 2 runs (56 to 80 atoms): 24 to 31 s each on 16 vCPUs (AMD EPYC, Intel Xeon).", "single point in r²SCAN+rVV10, in our DFT code (24 atoms): 26 s on 8 vCPUs (Intel Xeon)."]}